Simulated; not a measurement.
{"material": "amorphous Zr₀.₉Hf₀.₁O₂ on Si", "family": "amorphous insulators on silicon, germanium and other cubic channels", "design": {"channel": "Si", "host": "Zr", "guest": "Hf", "share": 0.1, "nitrogen": 0}, "what": "one cell of amorphous Zr₀.₉Hf₀.₁O₂", "formula": "Hf3Zr30O66", "method": "Quenched from the melt with the learned potential PET-MAD, which also gave the vibrations, and relaxed with its cell in r²SCAN (our DFT code). The gap with vibrations is from one snapshot, so its difference from the gap at rest is noisy. A gap is at Γ. It passes over one filled level for every 20 anions, and up to as many empty ones that are spread over fewer than ten atoms. The optical permittivity is from r²SCAN in VASP.", "check_against_measurements": {"summary": "This method failed its check, against internal photoemission from one group on 12 channels and photoemission from seven groups on silicon. Between channels, a change in the insulator's conduction edge over the channel's valence edge was 0.68 eV off (root mean square), where 0.5 was allowed and predicting no change gives 0.70. A change of insulator was 0.69 eV off for electrons, against 0.64, and 0.87 for holes, against 0.92. Without silica, both were about twice as far off as predicting no change. Against internal photoemission, the conduction edges of insulators other than silica lay 0.5 eV too low on silicon, on average, and 0.5 eV too high on germanium. Barriers for holes were 0.7 eV too high on average, and Al₂O₃'s and HfO₂'s on silicon 0.9 to 2.3 eV too high. Nine of the alloy channels weren't compared, SiGe among them. The channel's gap, which the barrier for electrons subtracts, is unchecked, as are the density, the permittivity and the bonds.", "properties": {}}, "caveats": ["By our own rule, a cell is partly crystallised if its cations' strongest Bragg peak is over half a perfect crystal's. Glassy ones have 0.15 to 0.4 of it, and some lie between.", "The hybrid's gaps of these glasses can miss those of real films by about 2 eV either way. Silica's is 9.9 eV against a measured 8.9 (Afanas'ev and Stesmans, 2000)."], "quench_ps": 13.8, "partly_crystallised": false, "density_g_cm3": 5.664, "optical_permittivity_zz": 4.465, "gap_ev": {"r2scan": 4.305, "hse06": 5.372, "dielectric_dependent_pbe0": 5.893, "dielectric_dependent_pbe0_with_vibrations": 5.587}, "cations": {"Hf": {"anions_around": 6.333, "median_bond_angstrom": 2.075}, "Zr": {"anions_around": 6.633, "median_bond_angstrom": 2.136}}, "largest_force_left_ev_angstrom": 0.038, "structure_from_learned_potential": {"lattice_angstrom": [[10.84, 0.0, 0.0], [0.0, 10.84, 0.0], [0.0, 0.0, 10.84]], "sites_fractional": [["O", 0.6319, 0.3408, 0.2943], ["Zr", 0.4072, 0.2514, 0.9437], ["Zr", 0.0286, 0.9258, 0.2513], ["Zr", 0.6271, 0.5063, 0.7325], ["O", 0.4615, 0.6817, 0.0489], ["O", 0.4067, 0.4433, 0.0036], ["O", 0.0033, 0.0047, 0.4286], ["Zr", 0.3417, 0.9164, 0.0684], ["Zr", 0.3888, 0.9204, 0.7418], ["Zr", 0.3238, 0.3739, 0.217], ["O", 0.364, 0.6733, 0.4191], ["O", 0.2625, 0.2721, 0.0805], ["Zr", 0.1251, 0.9196, 0.5651], ["Zr", 0.632, 0.006, 0.0009], ["O", 0.0616, 0.3228, 0.709], ["O", 0.2106, 0.531, 0.1682], ["O", 0.4835, 0.0235, 0.1298], ["O", 0.294, 0.795, 0.6146], ["Zr", 0.7526, 0.3366, 0.4298], ["O", 0.2178, 0.5919, 0.7603], ["Zr", 0.8658, 0.9511, 0.7972], ["Hf", 0.0402, 0.737, 0.009], ["O", 0.9265, 0.8643, 0.0954], ["O", 0.2814, 0.2807, 0.8191], ["O", 0.7888, 0.6353, 0.5003], ["O", 0.4542, 0.6293, 0.8053], ["O", 0.0437, 0.1304, 0.9062], ["O", 0.3652, 0.8153, 0.2414], ["O", 0.8426, 0.3094, 0.8909], ["Zr", 0.85, 0.4989, 0.9675], ["O", 0.9937, 0.0337, 0.6677], ["O", 0.6807, 0.6882, 0.7438], ["Zr", 0.6149, 0.7253, 0.9235], ["O", 0.2083, 0.21, 0.5643], ["O", 0.7048, 0.1218, 0.1392], ["O", 0.1941, 0.9944, 0.1668], ["O", 0.6503, 0.5205, 0.9368], ["Zr", 0.3267, 0.5975, 0.9339], ["O", 0.0128, 0.3175, 0.0858], ["O", 0.2687, 0.4644, 0.54], ["O", 0.0222, 0.7594, 0.6128], ["O", 0.2768, 0.9911, 0.4725], ["Zr", 0.1172, 0.3707, 0.5119], ["O", 0.536, 0.5771, 0.5858], ["O", 0.1575, 0.3401, 0.3223], ["O", 0.7352, 0.1486, 0.4003], ["Zr", 0.5658, 0.1559, 0.2683], ["O", 0.4954, 0.0313, 0.3968], ["O", 0.5285, 0.3519, 0.7921], ["Hf", 0.3758, 0.1564, 0.4945], ["O", 0.5519, 0.1346, 0.8894], ["O", 0.7726, 0.3782, 0.0974], ["Zr", 0.6733, 0.7592, 0.5683], ["O", 0.6747, 0.5982, 0.1984], ["O", 0.645, 0.8284, 0.1033], ["O", 0.455, 0.5108, 0.2421], ["O", 0.466, 0.884, 0.9111], ["O", 0.1194, 0.7727, 0.1754], ["O", 0.8899, 0.7946, 0.3234], ["Zr", 0.5944, 0.4379, 0.1169], ["O", 0.9397, 0.5958, 0.1347], ["O", 0.8006, 0.6863, 0.9789], ["O", 0.7721, 0.147, 0.6935], ["O", 0.4997, 0.2744, 0.1203], ["O", 0.2295, 0.7634, 0.9692], ["Zr", 0.8802, 0.3261, 0.7119], ["Zr", 0.5895, 0.2033, 0.7008], ["Zr", 0.8563, 0.2033, 0.0541], ["Zr", 0.4135, 0.8644, 0.4444], ["O", 0.7875, 0.9083, 0.6076], ["Zr", 0.1349, 0.1427, 0.065], ["O", 0.0353, 0.5691, 0.9241], ["O", 0.588, 0.7817, 0.3878], ["Zr", 0.5133, 0.6874, 0.2415], ["O", 0.9172, 0.2572, 0.5261], ["Zr", 0.0312, 0.6155, 0.7396], ["O", 0.1249, 0.8041, 0.403], ["Zr", 0.3531, 0.6089, 0.6123], ["O", 0.2158, 0.9856, 0.7234], ["O", 0.0062, 0.5164, 0.5836], ["Zr", 0.1576, 0.1661, 0.7594], ["O", 0.5122, 0.8582, 0.6101], ["O", 0.6956, 0.8886, 0.859], ["O", 0.2922, 0.0685, 0.9566], ["O", 0.9812, 0.8089, 0.8428], ["O", 0.5323, 0.2493, 0.5341], ["O", 0.8541, 0.5125, 0.7739], ["Zr", 0.9623, 0.6732, 0.4573], ["O", 0.8117, 0.0621, 0.9385], ["O", 0.3888, 0.2374, 0.3287], ["O", 0.8917, 0.417, 0.3423], ["Zr", 0.7999, 0.7387, 0.1667], ["Zr", 0.0265, 0.444, 0.2204], ["Hf", 0.2185, 0.677, 0.2941], ["O", 0.7167, 0.3791, 0.6194], ["O", 0.9765, 0.0951, 0.1671], ["O", 0.438, 0.0851, 0.6733], ["O", 0.0862, 0.5673, 0.368], ["Zr", 0.8585, 0.0736, 0.5232]]}, "structure_after_r2scan": {"lattice_angstrom": [[10.836, -0.158, -0.061], [-0.158, 10.832, 0.385], [-0.061, 0.385, 10.827]], "sites_fractional": [["O", 0.6265, 0.3458, 0.2946], ["Zr", 0.4066, 0.2617, 0.9354], ["Zr", 0.0343, 0.9189, 0.2528], ["Zr", 0.653, 0.5114, 0.7208], ["O", 0.4849, 0.658, 0.0425], ["O", 0.404, 0.4489, 0.9766], ["O", 0.0045, 0.9906, 0.4257], ["Zr", 0.3339, 0.931, 0.0597], ["Zr", 0.3944, 0.8915, 0.7356], ["Zr", 0.3125, 0.3696, 0.219], ["O", 0.3675, 0.6684, 0.4135], ["O", 0.2544, 0.2777, 0.0747], ["Zr", 0.1256, 0.9037, 0.5647], ["Zr", 0.6272, 0.0068, 0.0082], ["O", 0.0711, 0.2891, 0.7158], ["O", 0.1988, 0.5291, 0.1694], ["O", 0.4711, 0.0335, 0.1252], ["O", 0.2786, 0.7816, 0.6044], ["Zr", 0.739, 0.3304, 0.4373], ["O", 0.2184, 0.5805, 0.7648], ["Zr", 0.8843, 0.9832, 0.8245], ["Hf", 0.0398, 0.7421, 0.0045], ["O", 0.9292, 0.8654, 0.0931], ["O", 0.2991, 0.275, 0.7938], ["O", 0.7618, 0.6165, 0.5356], ["O", 0.4325, 0.6935, 0.7989], ["O", 0.0372, 0.1008, 0.9008], ["O", 0.3688, 0.8105, 0.2212], ["O", 0.8572, 0.3165, 0.8992], ["Zr", 0.8482, 0.5033, 0.9683], ["O", 0.0047, 0.0253, 0.6638], ["O", 0.6704, 0.703, 0.7381], ["Zr", 0.6203, 0.7346, 0.9129], ["O", 0.2244, 0.1992, 0.5715], ["O", 0.6933, 0.1204, 0.1504], ["O", 0.1909, 0.0045, 0.1645], ["O", 0.6521, 0.5262, 0.9228], ["Zr", 0.3247, 0.6113, 0.9293], ["O", 0.0034, 0.3232, 0.1025], ["O", 0.2636, 0.4623, 0.5466], ["O", 0.0154, 0.7377, 0.5875], ["O", 0.2825, 0.9959, 0.4892], ["Zr", 0.1238, 0.35, 0.5251], ["O", 0.5252, 0.5679, 0.6], ["O", 0.1483, 0.3364, 0.3316], ["O", 0.7434, 0.153, 0.3985], ["Zr", 0.5603, 0.1658, 0.2663], ["O", 0.4902, 0.0324, 0.3926], ["O", 0.5464, 0.3551, 0.7831], ["Hf", 0.3921, 0.1499, 0.5061], ["O", 0.5538, 0.1464, 0.8978], ["O", 0.7587, 0.3842, 0.0965], ["Zr", 0.6663, 0.7755, 0.5553], ["O", 0.6729, 0.5957, 0.2068], ["O", 0.6444, 0.8287, 0.1102], ["O", 0.4416, 0.5095, 0.2362], ["O", 0.4674, 0.8966, 0.9192], ["O", 0.1204, 0.7739, 0.1711], ["O", 0.8971, 0.7679, 0.3275], ["Zr", 0.5792, 0.4574, 0.1057], ["O", 0.9388, 0.5957, 0.1316], ["O", 0.7993, 0.6918, 0.9794], ["O", 0.7932, 0.1416, 0.7091], ["O", 0.491, 0.2874, 0.12], ["O", 0.2326, 0.7698, 0.9682], ["Zr", 0.8962, 0.3283, 0.7162], ["Zr", 0.6057, 0.2015, 0.7127], ["Zr", 0.8419, 0.2127, 0.0713], ["Zr", 0.3898, 0.8662, 0.4249], ["O", 0.7759, 0.9196, 0.578], ["Zr", 0.1211, 0.1494, 0.0623], ["O", 0.0337, 0.578, 0.9239], ["O", 0.5866, 0.7845, 0.3784], ["Zr", 0.5153, 0.6886, 0.2413], ["O", 0.9238, 0.2631, 0.523], ["Zr", 0.0352, 0.6125, 0.7356], ["O", 0.1708, 0.8263, 0.3861], ["Zr", 0.3501, 0.6059, 0.6098], ["O", 0.224, 0.9597, 0.7282], ["O", 0.0015, 0.488, 0.6026], ["Zr", 0.1782, 0.1383, 0.7656], ["O", 0.4974, 0.8463, 0.5885], ["O", 0.7052, 0.9053, 0.8628], ["O", 0.2758, 0.0841, 0.9464], ["O", 0.9868, 0.8236, 0.8402], ["O", 0.5579, 0.2432, 0.5322], ["O", 0.8568, 0.521, 0.7735], ["Zr", 0.9257, 0.6216, 0.4568], ["O", 0.8055, 0.0749, 0.9614], ["O", 0.3851, 0.2423, 0.3384], ["O", 0.876, 0.4567, 0.3602], ["Zr", 0.8012, 0.7354, 0.1646], ["Zr", 0.0212, 0.4487, 0.2325], ["Hf", 0.2179, 0.6734, 0.2922], ["O", 0.7294, 0.3696, 0.6266], ["O", 0.9713, 0.0926, 0.1705], ["O", 0.4591, 0.0704, 0.681], ["O", 0.0865, 0.569, 0.3758], ["Zr", 0.8736, 0.0735, 0.5204]]}, "run_times": ["r²SCAN and HSE06 on the channel's crystal in our DFT code (8 atoms): 26 s on 16 vCPUs (Intel Xeon).", "melt, quench and vibrations of the glass with PET-MAD, 6 runs (99 atoms): 2,124 to 2,845 s each on 4 vCPUs (AMD EPYC).", "r²SCAN relaxation of the glass in our DFT code, 6 runs (99 atoms): 138 to 307 s each on 16 vCPUs (AMD EPYC).", "levels of the glass in our DFT code, once with HSE06 and twice with dielectric-dependent PBE0, 6 runs (99 atoms): 221 to 571 s each on 16 vCPUs (AMD EPYC, Intel Xeon).", "melt and quench of the insulator on the channel with PET-MAD, 10 runs (215 atoms): 540 to 1,748 s each on 16 vCPUs (AMD EPYC, Intel Xeon).", "r²SCAN relaxation of the stack in our DFT code, 10 runs (215 atoms): 128 to 600 s each on 16 vCPUs (AMD EPYC, Intel Xeon)."]}